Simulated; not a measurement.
{"material": "amorphous SiO₂/largely crystalline HfO₂ with an oxide layer of 50% Ag and 50% Lu, at 10.9×10¹⁴ cations/cm²", "family": "thinner and thicker dipole layers between amorphous silica and largely crystalline hafnia", "design": {"dopant": "Lu", "codopant": "Ag", "share": 50, "cations": 12}, "added_cations_1e14_per_cm2": {"Ag": 5.44, "Lu": 5.44}, "method": "Learned potentials made this structure. NEP89 quenched the two films, and PET-MAD relaxed them, and then, with every mass set to 25 u, melted the middle of the stack at 5000 K, held it at 3200 K for 4.5 ps, cooled it to 1400 K in 9 ps and then to 100 K, and relaxed it. r²SCAN at 500 eV (PAW, Γ point, dipole correction) then relaxed it for up to 12 steps, towards 0.12 eV/Å. Atoms tagged 0 stayed where the potentials put them, and those tagged 2 moved as one body. The undoped stacks' and crystalline oxides' values were calculated beforehand in the DFT code, with the same PAW files. A threshold shift is the vacuum step of a blank, which is the same stack with a layer of HfO₂, less this stack's. The blank's layer has as many cations as this one. What HSE06 adds to the blank is taken from a blank with eight. No cell was tested for whether bonds still join the silica to the hafnia.", "check_against_measurements": "At this dose the method failed its check. With La, Al and Y, mean shifts from the blank were 0.37 V off, where predicting no shift gives 0.29, though the three came out in the measured order. From the stack with no layer, which wasn't the check's zero, they were 0.20 V off. The measured values were interpolated or scaled from other doses, and the other elements and quantities are unchecked at this one. No measured shift was compared for Ag. No measured shift was compared for Lu.", "limits": "There is no silicon channel, gate metal or fixed charge, and the layer was put at the interface by hand. The potentials have no explicit long-range electrostatics. PET-MAD's energies favour large dipoles more than r²SCAN's do, so it probably exaggerates differences between layers. The slab's free faces can set its gap. The melt's height is fixed by an assumed volume for each oxide, which the added thickness mostly repeats.", "note": "This is one small glass. Its step scatters from glass to glass by 0.6 to 1.2 V, depending on the layer, so only the mean of many is a prediction. A state's shares are as the DFT code divides it among the atoms, and another division would give other shares.", "zero_of_the_shifts": "The blank only adds HfO₂ to HfO₂, which should shift nothing, yet its vacuum step lies 0.41 ± 0.05 V from that of the stack with no layer, for an unknown cause. So the zero of these shifts is unsure by about that much, and those from the blank were mostly more negative than the measured ones.", "threshold_shift_of_all_cells_V": {"mean": -1.001, "standard_error": 0.092, "cells": 122, "mean_from_the_stack_with_no_layer": -0.573}, "r2SCAN": {"vacuum_step_hafnia_less_silica_eV": 0.077, "slab_gap_eV": 2.448, "highest_filled_state_shares": {"O": 0.47, "Si": 0.01, "Hf": 0.0, "Lu": 0.03, "Ag": 0.49}, "lowest_empty_state_shares": {"O": 0.42, "Si": 0.04, "Hf": 0.01, "Lu": 0.04, "Ag": 0.49}, "threshold_shift_V": -2.021, "largest_force_left_eV_per_angstrom": 0.117, "dopants": {"Ag": {"effective_coordination_number": 2.87, "oxygen_bond_angstrom": 2.302, "share_of_its_oxygens_on_Si": 0.77, "share_of_its_oxygens_on_Hf": 0.15}, "Lu": {"effective_coordination_number": 4.81, "oxygen_bond_angstrom": 2.164, "share_of_its_oxygens_on_Si": 0.45, "share_of_its_oxygens_on_Hf": 0.4}}, "Si_O_Si_bridges": 41, "oxygens_on_one_Si": 13, "O_O_bonds": 0}, "structure_from_the_learned_potentials": {"cell_angstrom": [10.5, 10.5, 30.0], "elements": "O O O O O Si Si O O O O O O O Si O O Si O O O Si Si Si Si O O Si O O O Si O Si O O O O O O O Si O O O Si O Si O O Si Si O O Si O Si O O Si Si O O O Si O Si O O Si O Si Hf Hf Hf Hf Hf O O O O Hf O O Hf O Hf Hf Hf O O O O Hf O Hf O O O O O O O O O O O O O O O Hf Hf O Hf O Hf O O O Hf O Hf O O O O Hf O Hf O Hf Hf Hf O O O O O O O O O Hf Lu O Ag Lu Ag Lu O Ag O Ag O Lu Lu O O O O O O Lu Ag Ag O O", "tags": "111011110011111000011110100010110000011011011000010000010010110001100001212121212122212122111222111222212211211212212212111122111111212212212211111111111111111111111111", "positions_angstrom": [[1.632, 1.264, 14.577], [2.347, 8.097, 10.911], [2.188, 4.609, 10.182], [6.349, 4.383, 5.916], [6.999, 9.004, 9.373], [0.38, 0.334, 14.249], [1.792, 3.837, 11.566], [5.306, 6.19, 12.124], [3.03, 7.819, 6.268], [0.044, 4.913, 8.646], [0.089, 0.348, 10.02], [7.52, 5.034, 11.158], [7.798, 10.201, 11.603], [8.96, 3.178, 9.966], [3.589, 1.661, 11.559], [4.617, 9.996, 6.437], [5.6, 1.878, 5.922], [1.66, 4.864, 8.703], [2.139, 3.711, 7.67], [3.11, 3.104, 12.166], [7.47, 7.593, 11.592], [7.703, 3.463, 10.955], [2.418, 8.458, 9.422], [7.954, 4.515, 6.18], [6.539, 6.324, 11.129], [3.749, 8.804, 8.617], [10.024, 2.492, 7.602], [2.183, 3.877, 6.05], [6.382, 2.776, 10.26], [4.959, 3.397, 7.996], [10.394, 0.52, 12.681], [0.826, 5.598, 13.998], [3.728, 3.622, 5.62], [8.817, 10.15, 6.316], [9.662, 0.844, 5.585], [1.021, 2.878, 5.454], [1.15, 9.013, 8.615], [7.953, 10.248, 16.996], [6.256, 6.549, 9.511], [2.187, 6.271, 8.108], [1.184, 4.924, 12.544], [0.694, 1.027, 11.352], [5.723, 0.973, 8.395], [9.428, 8.567, 10.139], [0.686, 9.288, 14.596], [6.803, 7.678, 8.467], [1.872, 5.429, 5.641], [10.202, 9.527, 9.099], [5.679, 7.827, 7.298], [9.748, 0.952, 15.388], [5.149, 3.364, 6.368], [10.038, 2.383, 5.974], [9.385, 9.998, 7.818], [8.171, 4.303, 7.796], [5.798, 0.552, 6.813], [2.292, 0.622, 11.505], [9.48, 3.697, 8.544], [8.848, 3.365, 5.434], [7.124, 0.782, 14.79], [4.233, 8.568, 7.103], [7.903, 8.898, 10.74], [7.9, 2.78, 12.402], [7.244, 10.468, 6.433], [8.555, 5.945, 5.664], [9.135, 7.288, 6.383], [0.721, 2.648, 11.244], [5.272, 2.316, 9.17], [8.223, 7.359, 7.742], [0.26, 7.228, 6.561], [1.817, 6.752, 6.596], [8.934, 8.699, 5.582], [8.163, 1.026, 16.015], [1.048, 1.336, 24.13], [5.295, 4.809, 20.442], [3.643, 3.086, 23.045], [10.489, 8.354, 20.407], [8.891, 6.586, 23.022], [9.236, 1.372, 18.871], [2.526, 4.834, 22.749], [6.475, 6.505, 20.777], [7.772, 4.837, 22.737], [2.674, 3.08, 19.198], [5.014, 3.09, 24.518], [7.456, 10.08, 24.555], [6.308, 1.334, 24.141], [9.157, 10.15, 20.834], [3.644, 6.588, 23.042], [7.903, 3.058, 19.049], [8.889, 10.086, 23.021], [2.2, 3.083, 24.566], [2.602, 2.944, 17.144], [3.865, 8.373, 19.009], [3.888, 6.563, 20.875], [6.308, 4.836, 24.138], [10.258, 3.085, 24.497], [1.052, 4.833, 24.132], [1.184, 3.134, 20.624], [6.246, 6.798, 15.453], [9.13, 4.861, 18.907], [5.053, 1.342, 22.56], [5.054, 8.336, 22.558], [7.457, 6.586, 24.553], [2.199, 6.586, 24.558], [3.961, 10.072, 20.914], [7.772, 8.335, 22.734], [10.3, 1.339, 22.54], [1.17, 10.088, 20.645], [9.131, 3.072, 20.809], [10.301, 8.34, 22.542], [6.622, 4.924, 18.598], [3.895, 1.324, 19.039], [6.31, 8.333, 24.137], [7.88, 6.529, 19.315], [7.456, 3.087, 24.555], [1.052, 8.337, 24.129], [3.017, 6.769, 17.13], [3.641, 10.089, 23.041], [5.012, 10.089, 24.513], [2.435, 10.115, 17.094], [2.198, 10.086, 24.562], [2.632, 10.061, 19.19], [9.16, 6.564, 20.914], [5.324, 1.285, 20.408], [6.704, 1.366, 18.892], [10.259, 6.587, 24.496], [5.012, 6.587, 24.518], [3.946, 3.143, 20.879], [5.28, 8.255, 20.406], [4.073, 8.423, 14.641], [2.568, 6.669, 19.226], [1.124, 6.577, 20.678], [0.046, 4.839, 20.381], [8.89, 3.086, 23.022], [0.042, 1.355, 20.442], [2.525, 1.338, 22.747], [10.301, 4.834, 22.544], [8.961, 8.303, 19.002], [2.528, 8.339, 22.748], [5.051, 4.84, 22.559], [1.388, 1.367, 18.87], [10.256, 10.092, 24.495], [7.772, 1.335, 22.743], [1.47, 4.904, 18.724], [7.979, 10.202, 19.042], [5.265, 6.2, 17.283], [2.209, 6.336, 14.53], [0.546, 8.15, 12.43], [2.352, 4.852, 16.376], [6.282, 9.07, 15.653], [6.807, 1.019, 12.776], [4.764, 0.968, 12.361], [6.089, 3.489, 16.013], [0.571, 4.444, 15.121], [3.378, 9.284, 12.78], [4.007, 4.913, 18.85], [2.332, 8.429, 15.79], [1.389, 1.366, 16.674], [4.423, 4.841, 15.666], [10.079, 6.575, 13.779], [1.332, 8.312, 18.856], [3.934, 1.961, 9.993], [7.934, 2.514, 16.7], [6.449, 9.913, 20.376], [4.574, 6.405, 14.1], [9.231, 3.537, 14.1], [8.161, 6.631, 14.607], [6.47, 3.156, 20.535], [6.361, 7.705, 18.544]]}, "structure_after_r2SCAN": {"cell_angstrom": [10.5, 10.5, 30.0], "elements": "O O O O O Si Si O O O O O O O Si O O Si O O O Si Si Si Si O O Si O O O Si O Si O O O O O O O Si O O O Si O Si O O Si Si O O Si O Si O O Si Si O O O Si O Si O O Si O Si Hf Hf Hf Hf Hf O O O O Hf O O Hf O Hf Hf Hf O O O O Hf O Hf O O O O O O O O O O O O O O O Hf Hf O Hf O Hf O O O Hf O Hf O O O O Hf O Hf O Hf Hf Hf O O O O O O O O O Hf Lu O Ag Lu Ag Lu O Ag O Ag O Lu Lu O O O O O O Lu Ag Ag O O", "tags": "111011110011111000011110100010110000011011011000010000010010110001100001212121212122212122111222111222212211211212212212111122111111212212212211111111111111111111111111", "positions_angstrom": [[1.912, 0.971, 14.319], [2.343, 7.976, 10.877], [2.201, 4.579, 10.169], [6.349, 4.383, 5.916], [6.989, 9.002, 9.366], [0.556, 0.147, 14.116], [1.788, 3.77, 11.525], [5.322, 6.051, 11.985], [3.03, 7.819, 6.268], [0.044, 4.913, 8.646], [0.086, 0.36, 9.953], [7.641, 5.056, 11.092], [7.842, 10.21, 11.552], [8.993, 3.14, 9.955], [3.613, 1.639, 11.527], [4.617, 9.996, 6.437], [5.6, 1.878, 5.922], [1.66, 4.864, 8.703], [2.139, 3.711, 7.67], [3.095, 3.053, 12.162], [7.446, 7.591, 11.565], [7.753, 3.47, 10.948], [2.416, 8.451, 9.423], [7.954, 4.515, 6.18], [6.588, 6.284, 11.065], [3.749, 8.804, 8.617], [10.024, 2.492, 7.602], [2.183, 3.877, 6.05], [6.422, 2.799, 10.239], [4.959, 3.397, 7.996], [10.498, 0.355, 12.584], [0.909, 5.41, 14.0], [3.728, 3.622, 5.62], [8.817, 10.15, 6.316], [9.662, 0.844, 5.585], [1.021, 2.878, 5.454], [1.15, 9.013, 8.615], [8.319, 10.09, 16.766], [6.285, 6.514, 9.462], [2.187, 6.271, 8.108], [1.112, 4.82, 12.49], [0.751, 0.959, 11.283], [5.723, 0.973, 8.395], [9.432, 8.547, 10.119], [0.76, 9.107, 14.542], [6.803, 7.678, 8.467], [1.872, 5.429, 5.641], [10.202, 9.527, 9.099], [5.679, 7.827, 7.298], [10.011, 0.906, 15.211], [5.149, 3.364, 6.368], [10.038, 2.383, 5.974], [9.385, 9.998, 7.818], [8.171, 4.303, 7.796], [5.798, 0.552, 6.813], [2.355, 0.559, 11.371], [9.48, 3.697, 8.544], [8.848, 3.365, 5.434], [7.335, 0.719, 14.692], [4.233, 8.568, 7.103], [7.915, 8.888, 10.72], [7.925, 2.811, 12.4], [7.244, 10.468, 6.433], [8.555, 5.945, 5.664], [9.135, 7.288, 6.383], [0.75, 2.572, 11.175], [5.301, 2.329, 9.17], [8.223, 7.359, 7.742], [0.26, 7.228, 6.561], [1.817, 6.752, 6.596], [8.934, 8.699, 5.582], [8.458, 0.912, 15.849], [1.484, 1.158, 23.845], [5.718, 4.632, 20.174], [4.079, 2.908, 22.76], [10.89, 8.174, 20.109], [9.327, 6.408, 22.736], [9.649, 1.21, 18.579], [2.963, 4.657, 22.464], [6.903, 6.33, 20.504], [8.208, 4.659, 22.452], [3.099, 2.895, 18.944], [5.45, 2.912, 24.233], [7.892, 9.902, 24.27], [6.744, 1.157, 23.856], [9.583, 9.982, 20.549], [4.08, 6.41, 22.757], [8.296, 2.902, 18.79], [9.325, 9.908, 22.736], [2.636, 2.906, 24.281], [3.026, 2.748, 16.88], [4.24, 8.203, 18.754], [4.32, 6.385, 20.594], [6.744, 4.658, 23.853], [10.694, 2.908, 24.212], [1.489, 4.656, 23.847], [1.612, 2.975, 20.361], [6.359, 6.742, 15.181], [9.523, 4.685, 18.631], [5.489, 1.164, 22.274], [5.49, 8.158, 22.273], [7.893, 6.408, 24.268], [2.635, 6.408, 24.273], [4.385, 9.907, 20.63], [8.209, 8.158, 22.449], [10.736, 1.162, 22.255], [1.582, 9.897, 20.35], [9.563, 2.899, 20.526], [10.737, 8.162, 22.257], [7.007, 4.736, 18.323], [4.311, 1.146, 18.761], [6.746, 8.156, 23.852], [8.277, 6.356, 19.023], [7.892, 2.909, 24.27], [1.488, 8.159, 23.844], [3.392, 6.582, 16.9], [4.077, 9.911, 22.756], [5.448, 9.911, 24.228], [2.787, 9.997, 16.853], [2.634, 9.909, 24.277], [3.042, 9.905, 18.922], [9.578, 6.392, 20.61], [5.734, 1.107, 20.141], [7.113, 1.192, 18.646], [10.695, 6.409, 24.211], [5.448, 6.41, 24.233], [4.379, 2.953, 20.597], [5.692, 8.078, 20.126], [4.12, 8.288, 14.496], [2.974, 6.496, 18.984], [1.539, 6.41, 20.41], [0.449, 4.663, 20.101], [9.326, 2.909, 22.737], [0.45, 1.193, 20.163], [2.961, 1.16, 22.462], [10.737, 4.656, 22.259], [9.346, 8.133, 18.716], [2.964, 8.162, 22.463], [5.487, 4.663, 22.274], [1.799, 1.214, 18.619], [10.692, 9.914, 24.21], [8.208, 1.158, 22.458], [1.85, 4.726, 18.441], [8.392, 10.04, 18.803], [5.594, 6.004, 17.043], [2.325, 6.141, 14.427], [0.685, 7.95, 12.446], [2.617, 4.672, 16.227], [6.637, 8.944, 15.452], [6.854, 1.037, 12.72], [4.796, 0.972, 12.333], [6.318, 3.308, 15.751], [0.743, 4.238, 15.11], [3.333, 9.451, 12.884], [4.383, 4.726, 18.6], [2.459, 8.239, 15.738], [1.723, 1.237, 16.428], [4.688, 4.668, 15.427], [10.197, 6.447, 13.881], [1.705, 8.115, 18.521], [3.961, 1.997, 9.98], [8.234, 2.413, 16.515], [6.865, 9.726, 20.113], [4.616, 6.304, 13.942], [8.971, 3.69, 14.454], [8.277, 6.486, 14.54], [6.894, 2.99, 20.284], [6.721, 7.501, 18.265]]}, "run_times": ["melt and quench of 2 cells with the learned potential PET-MAD, 64 runs (168 atoms): 2,308 to 5,326 s each on 4 vCPUs (AMD EPYC, Intel Xeon).", "r²SCAN relaxation, 125 runs (168 atoms): 147 to 1,434 s each on 16 vCPUs (AMD EPYC, Intel Xeon).", "HSE06 single point, 4 runs (168 atoms): 546 to 1,213 s each on 16 vCPUs (AMD EPYC, Intel Xeon)."]}